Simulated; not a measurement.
{"formula": "Sc2Zr", "space_group": "C2/m", "property": "Bader charges", "method": {"name": "r²SCAN, with Bader's analysis of the density", "program": "our DFT code", "known_error": "In our tests on over 100 crystals, our DFT code's and VASP's mean charges of an element differed by 0.01 e in the median, and by about 0.3 e at most, in perchlorates, where our DFT code's match a calculation with all the electrons."}, "notes": ["Sites are numbered by element in the order of the structure's list, and are given only where an element's atoms differ by 0.05 e or more.", "A Bader charge is not an oxidation state: in a salt it's usually smaller, and in an alloy it also counts how the atoms share the space.", "Our own script averages the atoms' charges, and gives any maximum of the density on a bond between two like atoms of a non-metal or metalloid to those atoms.", "Electrons between the atoms, as in an electride, count as an atom's unless the density has a maximum there."], "caution": "The crystal's structure or ground state is in some doubt; see the notes after the results.", "structure": {"cell": {"a": 11.899, "b": 3.29, "c": 7.644, "beta": 103.48}, "sites": [["Sc", "4i", 0.134, 0, 0.0297], ["Sc", "4i", 0.1922, 0, 0.6378], ["Zr", "4i", 0.4783, 0, 0.6921]], "relaxed_in": "r²SCAN", "starting_structure": "a calculated one from the Materials Project"}, "values": {"mean_charges_e": {"Sc": 0.89, "Zr": -1.77}, "charges_of_unlike_sites_e": {"Sc1": 0.85, "Sc2": 0.93}, "mean_basin_volumes_Å3": {"Sc": 17.0, "Zr": 38.8}}, "ground_state": {"method": "r²SCAN", "program": "our DFT code", "energy_above_hull_meV_per_atom": 5, "magnetic_order": "ferromagnetic", "kind_of_order_is_decided_in_this_method": false}, "notes_on_the_results": {"notes": ["The remaining notes are on the crystal's structure and ground state.", "The magnetic order is undecided, since the lowest states are too close to rank with confidence. DFT often gives a metal weak moments that the real one lacks, so this one's may not be real."]}, "run_times": {"this_property": ["Our DFT code, r²SCAN single point with Bader charges (6 atoms, 768 k-points, spin-polarised): 39 s on 16 vCPUs (AMD EPYC)."]}}